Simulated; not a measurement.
{"formula": "Lu2FeC4", "space_group": "Ibam", "property": "magnetic moments under pressure", "method": {"name": "r²SCAN, from cells of slightly less and more volume with the shape and atoms relaxed, at 0 K", "program": "dft", "known_error": "In our tests of r²SCAN on three strongly magnetic metals, the net moment's fall with pressure was within 12% of the measured one in two of them, but three times too small in YFe₂, and in 29 crystals whose d ln m/d ln V was 1 or more, another meta-GGA found no magnetic order in half, and typically differed by a factor of two in the rest."}, "notes": ["The remaining notes are on the crystal's structure and ground state.", "r²SCAN puts the magnetic metals Cr, Fe and Co too low in energy beside many of their compounds, so one that has been made can seem unstable, most of all where that element is among its competing phases."], "caution": "The crystal's structure or ground state is in some doubt; see the notes after the results.", "values": {"log_moment_slope_with_log_volume": 2.51, "hydrostatic_bulk_modulus_GPa": 160}, "structure": {"cell": {"a": 7.402, "b": 9.265, "c": 4.906}, "sites": [["Lu", "8j", 0.1532, 0.3549, 0], ["Fe", "4a", 0, 0, 0.25], ["C", "8j", 0.1587, 0.6305, 0], ["C", "8j", 0.168, 0.078, 0]], "relaxed_in": "r²SCAN", "starting_structure": "a calculated one from the Materials Project"}, "ground_state": {"method": "r²SCAN", "program": "dft", "energy_above_hull_meV_per_atom": 5, "magnetic_order": "antiferromagnetic"}, "notes_on_the_results": {"notes": ["With 2% less and more volume (steps of 0.02 in ln V), and the shape and atoms relaxed, in the same magnetic order, the pressure changes by +3.34 and −3.05 GPa, which is a bulk modulus of 160 GPa. Each 1% of volume changes a by 0.18%, b by 0.52% and c by 0.30%.", "The integral of the spin density's size, which is 0.11 μB per atom, changes by −4.79% when squeezed and by +5.27% when stretched, so d ln m/d ln V is 2.51.", "The remaining notes are on the crystal's structure and ground state.", "DFT often gives a metal weak moments that the real one lacks, so this one's may not be real."]}, "run_times": {"this_property": ["r²SCAN relaxation in a fixed cell, 9 runs (28 atoms, 300 k-points, spin-polarised): from 84 s (2 steps) to 2.9 min (5 steps) on 16 vCPUs (AMD EPYC), summing to 19 min."]}}